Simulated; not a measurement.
{"formula": "TlLa2IO8", "space_group": "C2/m", "property": "electric field gradients and quadrupole couplings", "method": {"name": "r²SCAN", "program": "dft", "known_error": "In our tests on 74 crystals, 83 quadrupole couplings of various elements lay typically 10% from the measured ones, and within 25% four times in five, though small ones can be far off."}, "notes": ["The gradients are for atoms at rest. Vzz is the tensor's principal value of largest size. A coupling is the size of eQVzz/h, for the isotope's tabulated quadrupole moment Q (Stone, IAEA, INDC(NDS)-0833, 2021). A site's number counts its element's sites in the structure's order.", "Spin–orbit coupling is left out, which can move the gradients at and beside Tl and I. In our tests it moved some heavy elements' by next to nothing, and Bi's in Bi₂Se₃ by over half.", "We haven't compared a gradient at Tl with measurement, so the known error doesn't cover it.", "The remaining notes are on the crystal's structure and ground state.", "The gap in r²SCAN is typically 20 to 30% too narrow, by our tests."], "values": {"sites": {"Tl": {"Vzz_1e21_V_per_m2": -74.7, "asymmetry": 0.39}, "La": {"Vzz_1e21_V_per_m2": -12.8, "asymmetry": 0.44, "isotope": "139La", "quadrupole_coupling_size_MHz": 63.6, "highest_NQR_line_MHz": 13.4}, "I": {"Vzz_1e21_V_per_m2": 2.2, "asymmetry": 0.1, "Vzz_axis": "along a (towards a neighbouring O)", "isotope": "127I", "quadrupole_coupling_size_MHz": 36.6, "highest_NQR_line_MHz": 11.0}, "O1": {"Vzz_1e21_V_per_m2": 14.2, "asymmetry": 0.16, "isotope": "17O", "quadrupole_coupling_size_MHz": 8.77, "highest_NQR_line_MHz": 2.62}, "O2": {"Vzz_1e21_V_per_m2": 14.2, "asymmetry": 0.18, "isotope": "17O", "quadrupole_coupling_size_MHz": 8.8, "highest_NQR_line_MHz": 2.62}, "O3": {"Vzz_1e21_V_per_m2": 14.6, "asymmetry": 0.11, "isotope": "17O", "quadrupole_coupling_size_MHz": 9.05, "highest_NQR_line_MHz": 2.71}}}, "structure": {"cell": {"a": 6.714, "b": 7.244, "c": 7.511, "beta": 92.47}, "sites": [["Tl", "2a", 0, 0, 0], ["La", "4i", 0.4526, 0, 0.7405], ["I", "2c", 0, 0, 0.5], ["O", "4i", 0.2726, 0, 0.4603], ["O", "4i", 0.2952, 0, 0.0212], ["O", "8j", 0.0457, 0.1757, 0.6847]], "relaxed_in": "r²SCAN", "starting_structure": "a calculated one from the Alexandria database"}, "ground_state": {"method": "r²SCAN", "program": "dft", "energy_above_hull_meV_per_atom": 69, "magnetic_order": "none"}, "notes_on_the_results": {"notes": ["By Löwdin's projections, I's p orbital along the axis of Vzz holds 0.81 electrons, and the two across it 0.83 each on average. These counts move charge from anions to cations, so they compare only between sites with like neighbours, and to about 0.03 electron. In our tests an imbalance of under 0.2 electron followed the gradient poorly."]}, "run_times": {"this_property": ["r²SCAN single point with electric field gradients (12 atoms, 216 k-points): 30 s on 4 vCPUs (Intel Xeon).", "r²SCAN single point (12 atoms, 216 k-points): 44 s on 4 vCPUs (Intel Xeon).", "Together these used 4.9 vCPU-minutes."]}}